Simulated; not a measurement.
{"formula": "CoAl", "space_group": "Pm-3m", "property": "relaxed structure and ground state", "method": {"name": "MS2", "program": "VASP 6.6.1", "in_general": "The crystal is relaxed with density functional theory in VASP, a plane-wave PAW code, using MS2, a meta-GGA functional, with spin. DFT starts from a learned potential's guess (PET-MAD or PET-OMat) where that lies near the starting structure, and from the starting structure too where the guess goes far. A few collinear magnetic orders are tried wherever a moment survives, and the relaxation keeps the starting symmetry unless such an order lowers it. All this is at 0 K, for perfectly ordered crystals, without zero-point energy, spin–orbit coupling, a Hubbard U or long-range dispersion forces. VASP gives the energies, forces and stresses, and our own optimiser moves the atoms and the cell, with the stress corrected for the finite cutoff. In our tests, runs on one structure settled in states up to 0.17 eV per atom apart, and volumes were up to 8% too small.", "caveats": ["In our tests on magnetic metals, MS2's runs in VASP on one structure settled in states up to 0.17 eV per atom apart."]}, "structure": {"cell": {"a": 2.837}, "sites": [["Co", "1a", 0, 0, 0], ["Al", "1b", 0.5, 0.5, 0.5]], "relaxed_in": "MS2", "starting_structure": "a calculated one from the Open Quantum Materials Database", "before_relaxation": {"space_group": "Pm-3m", "cell": {"a": 2.82}, "sites": [["Co", "1a", 0, 0, 0], ["Al", "1b", 0.5, 0.5, 0.5]]}}, "values": {"volume_Å3_per_atom": 11.42, "density_g_per_cm3": 6.24, "formation_energy_eV_per_atom": -0.564, "band_gap_eV": 0.0, "magnetic_order": "antiferromagnetic", "net_spin_moment_μB_per_formula_unit": 0.0, "largest_atomic_spin_moment_μB": 0.63}, "notes_on_the_results": {"notes": ["Relaxed CoAl: space group Pm-3m, 2 atoms in the primitive cell, 11.42 Å³ per atom, 6.24 g/cm³", "Neighbours: Co has 8 Al at 2.46 Å and 6 Co at 2.84 Å. Al has 8 Co at 2.46 Å and 6 Al at 2.84 Å.", "Formation energy: −0.564 eV per atom, from ferromagnetic fcc Co (space group Fm-3m, not its usual form) and fcc Al (space group Fm-3m).", "Magnetism: antiferromagnetic, with no net moment. Spins are opposed in 2/3 of the Co–Co pairs at 2.84 Å and in 2/3 at 4.01 Å. The spins form alternating (110) layers, 2.0 Å apart. The moments within atomic spheres, whose radii are about 0.4 of each atom's shortest bond and so grow with it, are Co ±0.63 μB.", "This is the lowest state found from seven collinear starts. On the structure relaxed from parallel spins, rougher runs with fewer k-points give the states these energies in meV per Co, by the share of Co–Co pairs that are opposed: this order (2/3 at 2.82 Å), −20; half at 2.82 Å (0.4 μB on Co), −12.9; 1/3 at 2.82 Å (0.3 μB on Co), −9.0; parallel (0.1 μB on Co), 0. With each relaxed and with the full k-points, this state lies 31 meV per Co below parallel spins. The list leaves out the state without moments, which lies at +2.9.", "This order strains the crystal by up to 2.1%, which is averaged out in the structure above.", "Band gap (MS2): none, so it is a metal. Its electrons could fill whole bands, but these overlap the next by at least 1.80 eV. The density of states at the Fermi level, averaged over about 0.1 eV, is 0.17 per eV per atom."]}, "run_times": {"this_calculation": ["VASP, MS2 single point, 9 runs (light settings): from 25 s (2 atoms, 2,048 k-points) to 9.6 min (8 atoms, 512 k-points, spin-polarised) on 4 vCPUs (AMD EPYC), summing to 21 min.", "The learned potential PET-OMat, finite-difference Hessian to precondition DFT's relaxation, 6 runs: from 8 s (4 atoms) to 10 s (2 atoms) on 4 vCPUs (AMD EPYC), summing to 53 s.", "VASP, MS2 relaxation, 4 runs (2 atoms, spin-polarised, 3 steps): from 2.8 min (2,048 k-points) to 4.8 min (4,394 k-points) on 4 vCPUs (AMD EPYC), summing to 15 min.", "VASP, MS2 relaxation, 2 runs (4 atoms, spin-polarised): 5.5 min (432 k-points, 4 steps) and 9.5 min (2,304 k-points, 3 steps) on 16 vCPUs.", "VASP, MS2 single point with band energies (4 atoms, 2,304 k-points, bands at 239 k-points, spin-polarised): 7.3 min on 16 vCPUs (AMD EPYC).", "Together these used 8.5 vCPU-hours."]}}